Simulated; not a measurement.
{"formula": "Zr2Ni4GaSb", "space_group": "P-3m1", "property": "orbital make-up of the electronic states", "method": {"name": "r²SCAN, with Löwdin's projections of the states", "program": "our DFT code", "known_error": "In our tests on 61 crystals, our DFT code and VASP agreed within 0.05 eV on a centre and 1 point on a share nine times in ten, but another choice of orbitals often changes a share by 10 to 60% of itself, and typically moves a centre by 0.1 eV, or by 0.3 for an early metal's d and 0.7 for a metal's p."}, "notes": ["Our DFT code projects the states on free atoms' orbitals, made orthogonal by Löwdin's method, and our own script averages over energy, so counts and shares are approximate.", "A shell's centre is the mean energy of the middle 80% of its filled states, over all its element's atoms, and its marks are the means around their 10% and 90% points. Its count includes its share of the bonds, so a formally empty shell has one too.", "Energies are from the Fermi level, and states are counted down to −12 eV, or −17 for Zr 4d, Ga 4s, Ga 4p, Sb 5s and Sb 5p. A shell may have gaps between its marks, so its centre is a mean and needn't be a level. Weight in a distant band can pull a mark far out, and the centre too.", "Densities of states are of both spins, and are converged to about 5%, except beside narrow peaks and in dips. Those at the Fermi level are averaged over about 0.1 eV, so beside a steep edge they take in its tail.", "The rest of the states lies in shells that aren't named, such as most elements' outer s, or in no orbital, as between the atoms. Most metals' empty p shells aren't projected on, so their neighbours' counts and shares take in part of that weight.", "These states are calculated without spin–orbit coupling, which would split Sb 5p."], "values": {"filled_shells": {"Zr 4d": {"electrons_per_atom": 3.1, "centre_eV": -2.52, "lower_mark_eV": -5.7, "upper_mark_eV": -0.5}, "Ni 3d": {"electrons_per_atom": 8.9, "centre_eV": -2.13, "lower_mark_eV": -3.5, "upper_mark_eV": -1.1}, "Ga 4s": {"electrons_per_atom": 1.2, "centre_eV": -7.23, "lower_mark_eV": -8.7, "upper_mark_eV": -3.2}, "Ga 4p": {"electrons_per_atom": 2.6, "centre_eV": -3.12, "lower_mark_eV": -5.5, "upper_mark_eV": -0.6}, "Sb 5s": {"electrons_per_atom": 1.5, "centre_eV": -10.88, "lower_mark_eV": -11.8, "upper_mark_eV": -6.5}, "Sb 5p": {"electrons_per_atom": 3.7, "centre_eV": -4.42, "lower_mark_eV": -6.6, "upper_mark_eV": -1.0}}, "states_at_the_fermi_level_per_eV_per_atom": 0.55, "mean_states_per_eV_per_atom_in_ranges_from_the_fermi_level": {"−1.5 to 0 eV": 1.04, "−0.3 to 0 eV": 0.54, "0 to 0.3 eV": 0.43, "0 to 1.5 eV": 0.35}, "shares_at_the_fermi_level_percent": {"Ni 3d": 47, "Zr 4d": 32, "Sb 5p": 8, "Ga 4p": 5, "the rest": 7}, "states_at_the_fermi_level_per_eV_per_atom_of_its_element": {"Zr 4d": 0.7, "Ni 3d": 0.52, "Ga 4s": 0.018, "Ga 4p": 0.22, "Sb 5s": 0.017, "Sb 5p": 0.36}}, "structure": {"cell": {"a": 4.131, "c": 8.188}, "sites": [["Zr", "2d", "1/3", "2/3", 0.2412], ["Ni", "2d", "1/3", "2/3", 0.6011], ["Ni", "2d", "1/3", "2/3", 0.92], ["Ga", "1a", 0, 0, 0], ["Sb", "1b", 0, 0, 0.5]], "relaxed_in": "r²SCAN", "starting_structure": "a calculated one from the Open Quantum Materials Database"}, "ground_state": {"method": "r²SCAN", "program": "our DFT code", "energy_above_hull_meV_per_atom": 24, "magnetic_order": "none"}, "notes_on_the_results": {"notes": ["Within 1.5 eV of the Fermi level the density of states, per eV and atom and averaged over about 0.1 eV, is highest (2.21) at the lower end of that range. Within 1.5 eV of the Fermi level it is lowest (0.17) at +1.20 eV."]}, "run_times": {"this_property": ["Our DFT code, r²SCAN single point with density of states (8 atoms, 500 k-points, 2,592-point k-mesh for the density of states): 17 s on 16 vCPUs (AMD EPYC)."]}}